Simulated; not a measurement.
{"formula": "YNi4Rh", "space_group": "Cmmm", "property": "magnetic moments under pressure", "method": {"name": "r²SCAN, from cells of slightly less and more volume with the shape and atoms relaxed, at 0 K", "program": "dft", "known_error": "In our tests of r²SCAN on three strongly magnetic metals, the net moment's fall with pressure was within 12% of the measured one in two of them, but three times too small in YFe₂, and in 29 crystals whose d ln m/d ln V was 1 or more, another meta-GGA found no magnetic order in half, and typically differed by a factor of two in the rest."}, "notes": ["The remaining notes are on the crystal's structure and ground state.", "r²SCAN can give a metal moments that are too large, or that the real one lacks, and can choose the wrong order."], "structure": {"cell": {"a": 4.794, "b": 8.817, "c": 3.96}, "sites": [["Y", "2a", 0, 0, 0], ["Ni", "4f", 0.25, 0.25, 0.5], ["Ni", "4i", 0, 0.3212, 0], ["Rh", "2c", 0.5, 0, 0.5]], "relaxed_in": "r²SCAN", "starting_structure": "a guess, made by putting other elements into another crystal's structure, and relaxing or resizing it with learned potentials"}, "values": {"log_moment_slope_with_log_volume": 2.98, "hydrostatic_bulk_modulus_GPa": 164}, "ground_state": {"method": "r²SCAN", "program": "dft", "energy_above_hull_meV_per_atom": 10, "magnetic_order": "ferromagnetic"}, "notes_on_the_results": {"notes": ["With 2% less and more volume (steps of 0.02 in ln V), and the shape and atoms relaxed, in the same magnetic order, the pressure changes by +3.43 and −3.15 GPa, which is a bulk modulus of 164 GPa. Each 1% of volume changes a by 0.37%, b by 0.35% and c by 0.29%.", "The integral of the spin density's size, which is 0.49 μB per atom, changes by −6.47% when squeezed and by +5.44% when stretched, so d ln m/d ln V is 2.98. The net moment changes by −0.135 and +0.113 μB per formula unit."]}, "run_times": {"this_property": ["r²SCAN relaxation in a fixed cell, 6 runs (6 atoms, 1,152 k-points, spin-polarised): from 20 s (1 step) to 44 s (3 steps) on 16 vCPUs (Intel Xeon), summing to 2.9 min."]}}